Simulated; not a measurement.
{"formula": "In3(PO4)2", "space_group": "I-43d", "property": "vacancy", "of": {"defect": "In vacancy", "charge": 0}, "method": {"name": "r²SCAN supercell, relaxed in a fixed cell", "program": "dft", "known_error": "In 25 pure metals the vacancy's energy was 0.3 eV from the measured one on average and up to 1.1 eV off, and five vacancies other than O's in compounds with a gap were 0.2 to 1.1 eV too low; no alloy or metallic compound was checked, and of magnetic compounds only two oxides, whose O vacancies were 0.3 and 0.9 eV too high."}, "notes": ["Only the neutral defect was calculated, though in a crystal with a gap a charged one may cost less.", "The remaining notes are on the crystal's structure and ground state.", "The gap in r²SCAN is typically 20 to 30% too narrow, by our tests."], "structure": {"cell": {"a": 11.165}, "sites": [["In", "24d", 0.2558, 0, 0.25], ["P", "16c", 0.0452, 0.0452, 0.0452], ["O", "16c", 0.214, 0.214, 0.214], ["O", "48e", 0.0376, 0.3812, 0.1263]], "relaxed_in": "r²SCAN", "starting_structure": "a measured one from the Crystallography Open Database"}, "values": {"formation_energy_with_its_atom_put_in_its_element_eV": null, "element_as": null, "change_of_net_moment_muB": null}, "ground_state": {"method": "r²SCAN", "program": "dft", "energy_above_hull_meV_per_atom": 0, "magnetic_order": "none"}, "notes_on_the_results": {"notes": ["Its energy isn't settled. Of the 62 atoms over 5.1 Å away, it moves 1 by more than the 0.5 Å that is allowed. The largest such move is O's 0.51 Å, so the supercell may be too small for it, or the crystal unstable. In a supercell of 104 atoms that repeats every 11.2 Å, the calculation gave 3.98 eV for the vacancy, against tetragonal In (space group I4/mmm). The cell's net moment changed by 1.00 μB. A lone vacancy's energy in this crystal may be very different, so nothing here counts as a value. A learned potential (PET-OMat) gave DFT its first guess. Five further starting structures for DFT had a new bond between two of the vacancy's anions, or one anion moved into the empty site. One of the first kind gave the lowest form, though those anions moved apart again."]}, "run_times": {"this_property": ["The learned potential PET-OMat, relaxations of a supercell with a vacancy (103 atoms, 1 defect position): 4.7 min on 16 vCPUs (AMD EPYC).", "r²SCAN relaxation in a fixed cell, 17 runs (4 k-points): from 37 s (103 atoms, 10 steps) to 2.8 min (103 atoms, 16 steps) on 16 vCPUs, summing to 22 min.", "r²SCAN single point, 19 runs: from 25 s (52 atoms, 54 k-points) to 6.5 min (103 atoms, 3×3×3 k-mesh, spin-polarised) on 16 vCPUs, summing to 26 min.", "r²SCAN single point (52 atoms, 2×2×2 k-mesh): 27 s on 4 vCPUs (Intel Xeon).", "Together these used 14 vCPU-hours.", "Its runs, timed or not, include those on the perfect crystal, but not any shared ones behind its element's energy."]}}